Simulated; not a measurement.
{"formula": "CaMg2VF8", "space_group": "Cmmm", "property": "Bader charges", "method": {"name": "r²SCAN+U (U = 1 eV on V), with Bader's analysis of the density", "program": "our DFT code", "known_error": "In our tests on over 100 crystals, our DFT code's and VASP's mean charges of an element differed by 0.01 e in the median, and by about 0.3 e at most, in perchlorates, where our DFT code's match a calculation with all the electrons."}, "notes": ["A Bader charge is not an oxidation state: in a salt it's usually smaller, and in an alloy it also counts how the atoms share the space.", "Our own script averages the atoms' charges, and gives any maximum of the density on a bond between two like atoms of a non-metal or metalloid to those atoms.", "The remaining notes are on the crystal's structure and ground state.", "In our tests on five chlorides and bromides, the gap in r²SCAN with a U was up to 1.5 eV too narrow. We have tested no fluoride, whose gap may be several eV too narrow.", "r²SCAN+U can choose the wrong magnetic order, or give one to a crystal that really has none."], "caution": "The crystal's structure or ground state is in some doubt; see the notes after the results.", "structure": {"cell": {"a": 6.82, "b": 6.876, "c": 6.368}, "sites": [["Ca", "2a", 0, 0, 0], ["Mg", "4l", 0, 0.5, 0.2561], ["V", "2d", 0, 0, 0.5], ["F", "4i", 0, 0.322, 0], ["F", "4j", 0, 0.3083, 0.5], ["F", "8o", 0.2123, 0, 0.2656]], "relaxed_in": "r²SCAN+U (U = 1 eV on V)", "starting_structure": "a calculated one from the Alexandria database"}, "values": {"mean_charges_e": {"Ca": 1.67, "Mg": 1.8, "V": 1.63, "F": -0.86}, "mean_basin_volumes_Å3": {"Ca": 11.3, "Mg": 4.6, "V": 10.4, "F": 14.8}}, "ground_state": {"method": "r²SCAN+U", "program": "our DFT code", "energy_above_hull_meV_per_atom": 43, "magnetic_order": "ferromagnetic", "kind_of_order_is_decided_in_this_method": false}, "notes_on_the_results": {"notes": ["The remaining notes are on the crystal's structure and ground state.", "The magnetic order is undecided, since the lowest states are too close to rank with confidence.", "The gap depends on the order: in r²SCAN+U and on the same k-points, another state, with opposed spins and no net moment, has a gap that is 0.12 eV wider."]}, "run_times": {"this_property": ["Our DFT code, r²SCAN+U single point with Bader charges (12 atoms, 256 k-points, spin-polarised): 62 s on 4 vCPUs (AMD EPYC)."]}}